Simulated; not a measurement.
{"material": "amorphous B₅₃Mg₄₇ oxynitride with 29% N", "nominal_atomic_percent": {"B": 25.18, "Mg": 22.33, "N": 15.22, "O": 37.27}, "how_its_cells_were_made": "The learned potential PET-MAD-S 1.6 cooled 6 melts of about 100 atoms (starting temperature 2700 to 3300 K) at 74 to 91 K/ps, with its pressure corrected to DFT's, to 45% of their starting temperature, and then to 300 K in a few ps. VASP, in r²SCAN+rVV10 without spin, then relaxed each glass's atoms and volume at 0 K. Springs kept the hot anions from pairing. So fast a quench leaves more disorder than a real glass has, and the composition may really crystallise or unmix.", "caution": "Some of these results are doubtful; see the notes after them.", "cell": "Number 4 of 6. One cell's values scatter about the glass's.", "atoms_in_the_cell": {"B": 25, "Mg": 22, "N": 15, "O": 37}, "structure": {"method": "A learned potential's quench, last relaxed in r²SCAN+rVV10 by our DFT code.", "cubic_cell_side_angstrom": 10.188, "positions_angstrom": {"B": [[4.14, 3.67, 7.7], [1.01, 8.2, 0.93], [4.81, 8.82, 2.86], [6.56, 9.56, 7.32], [5.75, 0.47, 0.08], [6.22, 7.42, 7.13], [2.74, 1.84, 6.77], [8.01, 3.57, 6.67], [7.33, 5.02, 4.45], [4.73, 2.5, 5.58], [9.92, 0.08, 0.35], [6.95, 4.5, 2.24], [8.81, 9.44, 4.2], [0.7, 4.14, 3.36], [9.21, 7.14, 0.84], [0.1, 5.83, 7.03], [3.28, 2.41, 1.43], [4.1, 1.41, 8.82], [2.83, 6.76, 9.25], [3.51, 7.45, 1.35], [3.97, 4.69, 5.17], [1.05, 0.31, 5.76], [9.36, 2.31, 0.0], [9.95, 8.25, 5.91], [10.07, 4.16, 8.72]], "Mg": [[7.37, 9.97, 2.05], [6.05, 5.05, 7.07], [0.72, 8.39, 8.28], [4.49, 7.68, 5.44], [6.27, 2.78, 0.62], [0.83, 5.59, 0.74], [0.13, 1.17, 2.95], [4.14, 5.03, 0.28], [3.19, 0.48, 4.14], [1.61, 1.6, 8.97], [7.66, 8.68, 9.44], [6.34, 6.81, 1.82], [2.83, 0.15, 0.99], [7.68, 5.48, 9.45], [0.22, 3.21, 5.81], [2.72, 5.56, 3.31], [4.31, 8.76, 8.8], [7.74, 2.18, 4.52], [9.38, 6.42, 3.84], [5.02, 2.72, 3.06], [7.24, 1.93, 8.25], [9.5, 0.67, 7.41]], "N": [[8.48, 0.42, 3.66], [3.39, 2.43, 7.98], [10.05, 7.08, 6.74], [0.28, 4.54, 7.4], [1.4, 1.47, 6.68], [0.41, 9.43, 6.43], [7.19, 5.56, 3.22], [4.54, 3.81, 6.26], [5.43, 1.53, 9.26], [7.66, 10.08, 7.8], [7.71, 4.39, 5.51], [0.1, 7.62, 10.18], [9.17, 8.24, 4.68], [8.59, 2.3, 6.5], [5.49, 8.74, 7.06]], "O": [[3.67, 1.58, 5.73], [6.93, 3.18, 2.58], [5.74, 2.1, 4.81], [7.42, 3.98, 7.89], [0.1, 2.95, 3.76], [3.87, 4.04, 3.98], [2.38, 2.05, 0.53], [1.43, 4.37, 2.22], [4.14, 6.39, 2.07], [9.96, 1.5, 0.96], [3.44, 1.51, 2.52], [2.03, 7.39, 1.51], [7.86, 7.13, 0.49], [5.86, 9.34, 9.97], [3.94, 7.24, 10.09], [9.54, 4.96, 9.68], [4.69, 4.54, 8.57], [0.22, 0.12, 9.18], [0.04, 2.82, 9.17], [0.97, 9.57, 1.22], [3.52, 5.97, 5.22], [6.81, 6.91, 8.25], [9.62, 6.5, 1.97], [8.05, 2.43, 10.03], [3.31, 0.27, 9.13], [8.67, 9.72, 0.62], [1.31, 0.38, 4.4], [0.68, 5.16, 4.3], [2.35, 5.56, 9.64], [6.11, 8.54, 2.68], [6.02, 6.66, 6.03], [4.23, 9.05, 4.08], [3.91, 8.83, 1.75], [6.53, 4.85, 0.93], [5.96, 0.94, 1.36], [2.57, 7.66, 8.28], [4.27, 3.35, 1.29]]}}, "density": {"method": "The volume that VASP's r²SCAN+rVV10 gave after the learned potential's quench.", "known_error": "It was 4% from the measured density (root mean square) in 45 oxide glasses and dense films.", "g_per_cm3": 2.52}, "thermal_conductivity": {"method": "Calculated by the harmonic theory of Allen and Feldman, in r²SCAN+rVV10 without spin, by our plane-wave PAW DFT code. That relaxed the cell's atoms again at its volume, to 0.003 eV/Å, and found its force constants by perturbation theory, at 500 eV and Γ. They were interpolated to 4×4×4 wavevectors, with the long-ranged forces of the Born charges. A mode's diffusivity sums its couplings to the others by the heat flux, and we gave that sum's delta function a Gaussian's standard deviation of 1.6 meV, which is four spacings of the lower half of the modes. The modes have Bose–Einstein statistics, and the structure is frozen at every temperature. Anharmonicity, the long free paths of sound waves, any electrons' heat and a film's interfaces are left out.", "known_error": "It usually reads low, and it failed its check on films. For about 55 bulk oxide glasses at room temperature, it gave a median 0.8 of the measured value, and 0.65 to 1.1 for eight in ten. About a quarter of those were measured as diffusivities, which we multiplied by our own heat capacities. For 19 oxide and nitride films the median was 0.8 too, but that range was 0.5 to 1.6, and it predicted the changes between one laboratory's films no better than assuming none. In–Zn and In–Ga–Zn oxides read 0.45 to 0.75, and no oxide of Hf or Zr could be checked. Other temperatures are nearly unchecked, and the cold values can be much lower still, as Si₃N₄'s was at 100 K.", "at_300_k_w_per_m_k": 0.958, "along_x_y_and_z_at_300_k_w_per_m_k": [0.89, 1.06, 0.925], "by_temperature_w_per_m_k": {"100 K": 0.474, "150 K": 0.676, "200 K": 0.808, "250 K": 0.896, "300 K": 0.958, "400 K": 1.04, "500 K": 1.09, "600 K": 1.12}}, "dielectric_response": {"method": "Perturbation theory in r²SCAN+rVV10 by our DFT code, on a shifted 2×2×2 mesh, with the ions' part from the harmonic modes at Γ. One soft mode can dominate that part in a cell.", "known_error": "These weren't themselves checked against measurements. In 356 oxide cells both constants were a median 2% above those of a method in VASP, whose static constant erred by about 25% against measured oxides. That one was 1.6 to 1.8 times too high for five of nine films with much La or Zr, and only 0.4 to 0.6 of the four highest measured constants, those of Nb₂O₅, SrTa₂O₆, LaLuO₃ and a bismuth borate.", "electronic_dielectric_constant": 2.87, "static_dielectric_constant": 7.5, "mean_born_charges_e": {"B": 1.96, "Mg": 2.04, "N": -2.01, "O": -1.72}}, "notes_on_the_results": {"caution": ["In this cell, as last relaxed in r²SCAN+rVV10 by our DFT code, boron has only two neighbours within 2 Å at 4 of 25 sites. The learned potential's fast quench often leaves such atoms, which a real glass needn't have. In r²SCAN+rVV10, cells with them typically have a harmonic mode at 1,800 to 2,100 cm⁻¹, which cells without them lack."]}, "run_times": ["r²SCAN+rVV10 relaxation, perturbation theory with a field and Allen–Feldman sums in our DFT code (99 atoms): 417 s on 16 vCPUs (AMD EPYC)."]}